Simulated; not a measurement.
{"formula": "KI", "space_group": "Fm-3m", "property": "the optical frequencies, with the atoms that move in each", "method": {"name": "lattice dynamics at Γ, starting from the crystal as relaxed in r²SCAN+D3", "program": "our DFT code", "run_in": "r²SCAN+D3", "as_run": ["Our DFT code calculated the vibrations at Γ by perturbation theory in r²SCAN+D3, for the relaxed crystal."], "in_general": "The harmonic frequencies at the zone centre of the primitive cell are calculated in the ground state's own method and magnetic order, for a metal or an insulator. They leave out the longitudinal shift, anharmonicity and the rest of the zone, so they can't show that a crystal is stable. Against 15 or more crystals' measurements, r²SCAN's and HSE06's highest frequency was typically 2 or 3% off, more if soft. Our DFT code gives the force constants, or VASP the forces on displaced atoms, from which our own scripts take them. The scripts impose the crystal's symmetry and the acoustic sum rule, and find the modes."}, "notes": ["Our DFT code calculated the vibrations at Γ by perturbation theory in r²SCAN+D3, for the relaxed crystal."], "values": {"lowest_optical_vibration_at_Γ_in_cm⁻¹": 108, "highest_vibration_at_Γ_without_the_longitudinal_shift_in_cm⁻¹": 108}, "structure": {"cell": {"a": 7.018}, "sites": [["K", "4a", 0, 0, 0], ["I", "4b", 0.5, 0.5, 0.5]], "relaxed_in": "r²SCAN+D3", "starting_structure": "a measured one from the Crystallography Open Database"}, "notes_on_the_results": {"notes": ["Optical vibrations at Γ in cm⁻¹: 108 (×3). Its kinetic energy is 76% K and 24% I. In a polar crystal these are the transverse frequencies.", "Each element's frequency in cm⁻¹, if one of its atoms moved in every primitive cell, all in step, with the other atoms held, as a root mean square over sites and directions: K 95 and I 53. The root mean square of all the frequencies at Γ, with the three acoustic ones as zero, is 77 cm⁻¹."]}, "run_times": {"this_calculation": ["Our DFT code, r²SCAN+D3 DFPT Γ-point phonons with their ground state (2 atoms, 5×5×5 k-mesh): 7 s on 4 vCPUs (Intel Xeon)."]}}